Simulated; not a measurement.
{"formula": "YRh2Ge", "space_group": "P6_3/mmc", "property": "electric field gradients and quadrupole couplings", "method": {"name": "r²SCAN", "program": "dft", "known_error": "In our tests on 74 crystals, 83 quadrupole couplings of various elements lay typically 10% from the measured ones, and within 25% four times in five, though small ones can be far off."}, "notes": ["The gradients are for atoms at rest. Vzz is the tensor's principal value of largest size. A coupling is the size of eQVzz/h, for the isotope's tabulated quadrupole moment Q (Stone, IAEA, INDC(NDS)-0833, 2021). A site's number counts its element's sites in the structure's order."], "caution": "Some of these results are doubtful; see the notes after them.", "values": {"sites": {"Y1": {"Vzz_1e21_V_per_m2": 5.7, "asymmetry": 0.0}, "Y2": {"Vzz_1e21_V_per_m2": 1.59, "asymmetry": 0.0}, "Rh": {"Vzz_1e21_V_per_m2": 4.91, "asymmetry": 0.94}, "Ge1": {"Vzz_1e21_V_per_m2": -5.46, "asymmetry": 0.0, "Vzz_axis": "along c", "isotope": "73Ge", "quadrupole_coupling_size_MHz": 25.9, "highest_NQR_line_MHz": 4.31}, "Ge2": {"Vzz_1e21_V_per_m2": -7.07, "asymmetry": 0.0, "Vzz_axis": "along c", "isotope": "73Ge", "quadrupole_coupling_size_MHz": 33.5, "highest_NQR_line_MHz": 5.59}, "Ge3": {"Vzz_1e21_V_per_m2": -10.7, "asymmetry": 0.0, "Vzz_axis": "along c", "isotope": "73Ge", "quadrupole_coupling_size_MHz": 50.7, "highest_NQR_line_MHz": 8.46}}}, "structure": {"cell": {"a": 5.535, "c": 15.506}, "sites": [["Y", "2c", "1/3", "2/3", 0.25], ["Y", "4f", "1/3", "2/3", 0.038], ["Rh", "12k", 0.1676, 0.3352, 0.6283], ["Ge", "2a", 0, 0, 0], ["Ge", "2b", 0, 0, 0.25], ["Ge", "2d", "1/3", "2/3", 0.75]], "relaxed_in": "r²SCAN", "starting_structure": "a calculated one from the Materials Project"}, "ground_state": {"method": "r²SCAN", "program": "dft", "energy_above_hull_meV_per_atom": 0, "magnetic_order": "none"}, "notes_on_the_results": {"notes": ["By Löwdin's projections, Ge1's p orbital along the axis of Vzz holds 1.02 electrons, and the two across it 1.00 each on average; Ge2's p orbital along the axis of Vzz holds 0.96 electrons, and the two across it 0.94 each on average; Ge3's p orbital along the axis of Vzz holds 1.04 electrons, and the two across it 0.92 each on average. These counts move charge from anions to cations, so they compare only between sites with like neighbours, and to about 0.03 electron. In our tests an imbalance of under 0.2 electron followed the gradient poorly.", "At Y1, Y2 and Rh, a coarser mesh of k-points may change the gradient by up to a quarter, or by 0.04 × 10²¹ V/m² where it is small.", "Where the asymmetry is near 1, Vzz's sign and axis say little."]}, "run_times": {"this_property": ["r²SCAN single point with electric field gradients, 2 runs (24 atoms): 32 s (576 k-points) and 33 s (324 k-points) on 16 vCPUs (Intel Xeon).", "r²SCAN single point (24 atoms, 324 k-points): 43 s on 16 vCPUs (Intel Xeon).", "Together these used 29 vCPU-minutes."]}}